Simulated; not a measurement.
{"formula": "SrPd4P6", "space_group": "C2/c", "property": "relaxed structure and formation energy", "method": {"name": "r²SCAN", "program": "dft", "known_error": "On compounds other than oxides and halides in our tests, it missed measured formation enthalpies by 0.06 eV per atom and volumes by 1.6% on average. Its competing phases and elements may have used any of our builds. Put on one zero, their energies agreed within 0.13 meV per atom in nine of ten, but about one magnetic run in fifty ended in another state."}, "notes": ["A learned potential took the relaxation's first steps, and DFT finished it. No distortion of lower symmetry was looked for, except any that an order of spins or orbitals brings, so the crystal may be unstable against one.", "The hull is built from a list of measured and predicted phases of these elements, in the same method. Most of those were relaxed by a learned potential and then loosely by DFT, which in a few left the potential's cell as it was.", "In our tests the cohesive energies of 22 transition metals missed by 0.4 eV per atom on average, and a compound carries its elements' errors in proportion.", "A label such as Pd1 counts that element's sites, in the structure's order.", "The formation energy is relative to fcc Sr (ferromagnetic in r²SCAN, unlike the real metal; the moments lower that metal by about 8 meV per Sr atom), fcc Pd (ferromagnetic in r²SCAN, unlike the real metal; the moments lower that metal by about 10 meV per Pd atom) and black P (measured enthalpies usually start from red P or else from white P, which lies higher).", "Our list of phases has no other structure of this formula, so none was compared."], "caution": "Some of these results are doubtful; see the notes after them.", "values": {"formation_energy_eV_per_atom": -0.667, "energy_above_hull_meV_per_atom": 18, "cohesive_energy_eV_per_atom": 4.17, "band_gap_eV": 0.13, "gap_is_direct": false, "least_direct_gap_eV": 0.32, "density_g_per_cm3": 6.07, "volume_Å3_per_atom": 17.4, "magnetic_order": "none", "dimensions_of_bonding": 3, "is_polar": false, "nearest_neighbours_Å": {"P–P": 2.18, "Pd–P": 2.35, "Sr–Pd": 2.83}, "neighbours": {"Sr": "6 Pd (2 at 2.83, 2 at 3.04 and 2 at 3.12 Å) and 4 P (2 at 3.39 and 2 at 3.40 Å) [2 more P at 3.62 Å]", "Pd1": "4 P (2 at 2.35 and 2 at 2.41 Å) and 2 Sr at 3.04 Å [PdP₄ square]", "Pd2": "6 P (2 at 2.41 and 4 at 2.42 Å) [PdP₆ octahedron, angles 83 to 97°]", "Pd3": "4 P at 2.37 to 2.45 Å and 2 Sr at 2.83 and 3.12 Å [PdP₄ square]", "P1": "1 P at 2.22 Å, 3 Pd (1 at 2.42, 1 at 2.44 and 1 at 2.45 Å) and 2 Sr at 3.39 and 3.40 Å", "P2 and P3": "1 P at 2.18 to 2.20 Å and 3 Pd at 2.35 to 2.42 Å"}, "shortest_distances_of_other_pairs_Å": {"Pd–Pd": 3.41}, "lowest_mixture_of_other_formulas": [{"formula": "PdP2", "space_group": "C2/c", "share_of_atoms": 0.614, "formation_energy_eV_per_atom": -0.497, "structure_is_from": "the Materials Project"}, {"formula": "Sr2Pd4P3", "space_group": "I-4m2", "share_of_atoms": 0.204, "formation_energy_eV_per_atom": -0.967, "structure_is_by_analogy": true}, {"formula": "Sr2Pd3P3", "space_group": "Immm", "share_of_atoms": 0.182, "formation_energy_eV_per_atom": -1.006, "structure_is_from": "the Materials Project"}], "energy_above_that_mixture_meV_per_atom": 18}, "structure": {"cell": {"a": 8.32, "b": 8.039, "c": 11.446, "beta": 90.55}, "sites": [["Sr", "4e", 0, 0.1268, 0.25], ["Pd", "4a", 0, 0, 0], ["Pd", "4b", 0, 0.5, 0], ["Pd", "8f", 0.2047, 0.1988, 0.7504], ["P", "8f", 0.1099, 0.475, 0.6954], ["P", "8f", 0.137, 0.2456, 0.9513], ["P", "8f", 0.2497, 0.1345, 0.5517]], "relaxed_in": "r²SCAN", "before_relaxation": {"source": "a guess, made by putting other elements into another crystal's structure, and relaxing or resizing it with learned potentials", "space_group": "C2/c", "cell": {"a": 8.357, "b": 8.052, "c": 11.478, "beta": 90.46}, "sites": [["Sr", "4e", 0, 0.1302, 0.25], ["Pd", "4a", 0, 0, 0], ["Pd", "4b", 0, 0.5, 0], ["Pd", "8f", 0.2061, 0.1965, 0.7498], ["P", "8f", 0.1099, 0.4728, 0.6948], ["P", "8f", 0.1368, 0.2461, 0.9503], ["P", "8f", 0.2499, 0.1315, 0.5502]]}}, "notes_on_the_results": {"notes": ["With a gap as narrow as this crystal's, r²SCAN can put the wrong valley lowest, as it does in Ge.", "Through its 4 P, Sr shares edges with 2 Pd, and corners with 4 Sr (Sr–P–Sr 117°) and 8 Pd. Through its 4 P, Pd1 shares corners with 8 Pd (Pd–P–Pd 101 to 119°). Through its 6 P, Pd2 shares corners with 4 Sr and 12 Pd (Pd–P–Pd 114 to 119°). Through its 4 P, Pd3 shares an edge with 1 Sr, and corners with 2 Sr and 8 Pd (Pd–P–Pd 101 to 118°).", "The relaxed crystal is itself among the listed phases, one built by analogy with a form of SrPt₄P₆.", "No moments survive from a start with parallel spins.", "The band gap is indirect, from a point near k = (0.85, 0.12, 0.09) to a point near k = (0.48, 0, 0.05). At their nearest, the two edges' k-points lie 0.30 Å⁻¹ apart. The least direct gap lies at a point near k = (0.62, 0, −0.07). Here k is in the reciprocal axes of the conventional cell.", "In r²SCAN, a gap as narrow as this crystal's is often half the real one, or less."]}, "run_times": {"relaxation_and_ground_state": ["The learned potential PET-MAD, first guess at the structure, which DFT may not use (22 atoms): 9 s on 4 vCPUs (AMD EPYC).", "r²SCAN single point, 3 runs (22 atoms): from 12 s (30 k-points, spin-polarised) to 19 s (100 k-points) on 16 vCPUs, summing to 45 s.", "r²SCAN single point, 2 runs (22 atoms, 30 k-points, light settings): 12 s and 18 s (spin-polarised) on 4 vCPUs (AMD EPYC).", "r²SCAN relaxation (22 atoms, 50 k-points, 6 steps): 16 s on 16 vCPUs (AMD EPYC).", "r²SCAN single point with band energies, 4 runs (22 atoms, 72 k-points): from 10 s (bands at 10 k-points) to 17 s (bands at 106 k-points) on 16 vCPUs (AMD EPYC), summing to 58 s.", "Together these used 34 vCPU-minutes."]}}